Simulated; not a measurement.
{"formula": "LiCuO", "space_group": "I4/mmm", "property": "point defect", "of": {"defect": "Li on Cu's site"}, "method": {"name": "r²SCAN supercell at one k-point, searched from several starting structures in PBEsol, corrected for its size, and set against HSE06's band edges", "program": "VASP 6.6.1, with our DFT code for the band edges and the permittivity, and pydefect 0.10.1 for the correction"}, "notes": ["Charges from +2 to −2 were calculated, in a supercell of 96 atoms whose images lie 11.4 Å apart. There, at one mean-value k-point, away from Γ, VASP relaxed 14 defect structures with PBEsol, and then, with r²SCAN, the best at each charge that the defect held. A relaxation stops, often at its first step in the second functional, once it is predicted to gain under 4 meV more in the first or 8 meV in the second, and that gain is counted. One that runs out of steps may have up to 50 meV left. The size correction (after Kumagai and Oba) uses a static permittivity of 6.4 to 8.6 by axis.", "O₂ is taken as no richer than at 1000 K and 1 bar, and all else is at 0 K.", "An electron that might trap itself beside it wasn't sought. Only the nearest neighbours are listed, so longer bonds may be left out.", "The remaining notes are on the crystal's structure and ground state.", "r²SCAN puts Cu's and Ag's filled d levels too high, so such a compound's gap is typically 0.8 to 1.5 eV too narrow, and can close."], "structure": {"cell": {"a": 8.394, "c": 3.824}, "sites": [["Li", "8i", 0.3518, 0, 0], ["Cu", "8h", 0.3412, 0.3412, 0], ["O", "8j", 0.1904, 0.5, 0]], "relaxed_in": "r²SCAN", "starting_structure": "a measured one from the Crystallography Open Database"}, "values": {"host_band_gap_eV": 2.29, "stable_charges": [0], "transition_levels": [], "formation_energy_with_fermi_level_at_valence_band_top_eV": {"0": 0.36}, "formation_energy_with_fermi_level_in_mid_gap_eV": 0.36, "growth_for_these_energies": {"favours_the_defect": "most", "chemical_potentials_from_elements_at_0_K_eV": {"Li": -2.04, "Cu": 0.0}, "in_equilibrium_with": ["solid Li₂O from the Materials Project"]}, "opposite_growth": {"chemical_potentials_from_elements_at_0_K_eV": {"Li": -2.29, "Cu": 0.0}, "in_equilibrium_with": ["elemental Cu", "solid LiCu₂O₂ from the Materials Project"], "adds_to_formation_energy_eV": 0.26}}, "ground_state": {"method": "r²SCAN", "program": "our DFT code", "energy_above_hull_meV_per_atom": 0, "magnetic_order": "none"}, "notes_on_the_results": {"notes": ["Aligned by the mean electrostatic potential, HSE06's valence-band top lies 0.66 eV below r²SCAN's, and its conduction-band bottom 0.11 eV above r²SCAN's, whose gap is 1.52 eV with the supercell's settings. Unless it is said below, a deep level stays put while those edges move, so its depth changes by that edge's shift.", "The defect is neutral at every Fermi level, with no level in the gap.", "At a charge of 0, it has 2 O at 1.83 Å, where Cu had 2 O at 1.84 Å."], "on_the_method": {"known_error": "This sort of defect wasn't checked systematically, but donors' levels deeper than 0.1 eV were 0.4 eV from measured ones on average, and anion vacancies' 0.6 eV; formation energies were 0.5 eV off for Schottky and Frenkel pairs, nearly all in halides, and a like calculation of neutral oxygen vacancies was 0.8 eV off."}}, "run_times": {"this_property": ["Our DFT code, r²SCAN single point (12 atoms, 81 k-points): 9 s on 4 vCPUs (AMD EPYC).", "Our DFT code, HSE06 single point with band energies (12 atoms, 192 k-points, bands at 2 k-points): 51 s on 16 vCPUs (AMD EPYC).", "Our DFT code, r²SCAN single point with band energies (12 atoms, 192 k-points, bands at 4 k-points): 8 s on 4 vCPUs (AMD EPYC).", "Our DFT code, r²SCAN DFPT Γ-point phonons, permittivity and Born charges with their ground state (12 atoms, 160 k-points, further k-points of its own for the field's response): 24 s on 16 vCPUs (AMD EPYC).", "pydefect, finite-size charge corrections, 11 runs: 2 to 4 s each on 4 vCPUs (AMD EPYC), summing to 29 s.", "Its runs, timed or not, include those on the perfect crystal, and any on an element, but not those behind its hull of competing phases."]}}